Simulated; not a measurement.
{"title": "Ge in place of C, by its depth in diamond(001)-2×1", "sort": "surface segregation", "process": "epitaxy on diamond from the vapour, or its doping, pretreatment or contamination", "equation": "Ge (deep) + C (shallow) → Ge (shallow) + C (deep)", "surface": "diamond(001)-2×1: rows of dimers, eight to a cell. It is clean.", "series": [{"series": "surface segregation, as the crystal changes (dopant: Ge; face: (001)-2×1; cover: none)", "what_changes": "the crystal", "here": "diamond"}, {"series": "surface segregation, as the dopant changes (crystal: diamond; face: (001)-2×1; cover: none)", "what_changes": "the dopant", "here": "Ge"}, {"series": "surface segregation, as the cover changes (dopant: Ge; crystal: diamond; face: (001)-2×1)", "what_changes": "the cover", "here": "none"}], "method": {"slab": "The slab has 14 atomic layers, and was built at the bulk's r²SCAN+rVV10 lattice constants. Its lowest two layers are held, as is the underside's ending of H on dimers. The top's reconstruction and cover were chosen, and weren't tested against others. The dopant was relaxed from the lattice's sites. No other form, such as an interstitial, was searched for. For this record DFT relaxed all but the 48 held atoms of the slab's 240 (GeC₂₂₃H₁₆), in a periodic cell of 10.06 by 10.06 Å at 90° (1.01 nm²) that is 25 Å high.", "dft": "Plane-wave PAW DFT in our DFT code, with a cutoff of 510 eV (around which the plane waves fade out), a 2×2 mesh of k-points shifted from Γ by 0.5 and 0.5 of a step, Gaussian smearing of 0.02 eV and a dipole correction. Structures were converged on r²SCAN+rVV10's own forces, to 0.03 eV/Å unless a doubt says otherwise, by our optimiser, in which a learned potential only chooses the next point. Each energy is then a single point with a search for lower electronic states, magnetic ones included. The values in HSE06-D3(BJ), rev-vdW-DF2, RPBE and ωB97M-V are such single points on r²SCAN+rVV10's structures, and not those methods' own minima or saddles. RPBE has no dispersion term, so can put a state that dispersion binds, as it does a large adsorbed molecule, far too high.", "search": "Each slab was relaxed by DFT from the built lattice, with no search for rebuilt forms, so a lower form may exist."}, "known_errors": ["This sort of step missed our check against measurements. Against 6 measured segregation enthalpies on Si(001) and Ge(001), r²SCAN+rVV10 was off by 0.29 eV on average (53% of their mean size), and too low in 4. On the same structures the error was 0.30 eV (53%) in HSE06-D3(BJ), 0.26 eV (47%) in rev-vdW-DF2, 0.28 eV (51%) in RPBE. Of 9 differences over 0.3 eV between those cases, r²SCAN+rVV10 had the right sign in 8, and was off by 0.39 eV (72%) on average. The references are all one laboratory's, from growth that may not have reached equilibrium, and no compound was checked.", "On our structures, mostly of non-metals, VASP's single points repeated 133 of r²SCAN+rVV10's barriers to 0.008 eV on average (1% of their mean size), and 159 reaction energies to 0.012 eV (1%). A finer k-mesh moved such values by under 0.01 eV on average (under 1%), and by 0.17 eV at most.", "Segregation energies can depend more on the k-mesh than that average, where the dopant gives a carrier. A dopant can also give its carrier to the surface's own states, and its energy then needn't have levelled off by the deep reference's layer.", "Energies are electronic ones, extrapolated to no smearing, with no zero-point, thermal or entropy terms and no spin–orbit coupling. They hold for this slab and coverage, and the slab's size wasn't varied for this case."], "doubts": ["Some of these results are doubtful; see the notes after them."], "values": [{"quantity": "segregation energy to the top atomic layer", "definition": "The neutral slab's energy with the Ge atom there, less that with it in the ninth atomic layer, so it's negative where the shallower site is favoured. There is one Ge atom to 101 Å² of the face, so neither state is the dilute bulk's.", "eV": {"r²SCAN+rVV10": -5.71, "HSE06-D3(BJ)": -5.38, "rev-vdW-DF2": -5.87, "RPBE": -5.96}, "agreement": "The slab's 3 methods with dispersion agree on the sign, and span 0.49 eV, or 9% of r²SCAN+rVV10's value. RPBE, without dispersion, has the same sign as r²SCAN+rVV10."}, {"quantity": "segregation energy to the second atomic layer", "definition": "As for the value before, at this site.", "eV": {"r²SCAN+rVV10": -3.24, "HSE06-D3(BJ)": -3.04, "rev-vdW-DF2": -3.23, "RPBE": -3.22, "ωB97M-V": -3.16}, "agreement": "The slab's 4 methods with dispersion agree on the sign, and span 0.20 eV, or 6% of r²SCAN+rVV10's value. RPBE, without dispersion, has the same sign as r²SCAN+rVV10."}, {"quantity": "segregation energy to the third atomic layer (between the dimer rows)", "definition": "As for the value before, at this site.", "eV": {"r²SCAN+rVV10": -2.58, "HSE06-D3(BJ)": -2.52, "rev-vdW-DF2": -2.5, "RPBE": -2.47, "ωB97M-V": -2.64}, "agreement": "The slab's 4 methods with dispersion agree on the sign, and span 0.14 eV, or 5% of r²SCAN+rVV10's value. RPBE, without dispersion, has the same sign as r²SCAN+rVV10."}, {"quantity": "segregation energy to the third atomic layer (under a dimer row)", "definition": "As for the value before, at this site.", "eV": {"r²SCAN+rVV10": -1.29, "HSE06-D3(BJ)": -1.03, "rev-vdW-DF2": -1.02, "RPBE": -1.23}, "agreement": "The slab's 3 methods with dispersion agree on the sign, and span 0.27 eV, or 21% of r²SCAN+rVV10's value. RPBE, without dispersion, has the same sign as r²SCAN+rVV10."}, {"quantity": "segregation energy to the fourth atomic layer (between the dimer rows)", "definition": "As for the value before, at this site.", "eV": {"r²SCAN+rVV10": -1.81, "HSE06-D3(BJ)": -1.85, "rev-vdW-DF2": -1.83, "RPBE": -1.84, "ωB97M-V": -1.93}, "agreement": "The slab's 4 methods with dispersion agree on the sign, and span 0.12 eV, or 7% of r²SCAN+rVV10's value. RPBE, without dispersion, has the same sign as r²SCAN+rVV10."}, {"quantity": "segregation energy to the fourth atomic layer (under a dimer row)", "definition": "As for the value before, at this site.", "eV": {"r²SCAN+rVV10": 1.29, "HSE06-D3(BJ)": 1.47, "rev-vdW-DF2": 1.62, "RPBE": 1.53, "ωB97M-V": 1.68}, "agreement": "The slab's 4 methods with dispersion agree on the sign, and span 0.39 eV, or 30% of r²SCAN+rVV10's value. RPBE, without dispersion, has the same sign as r²SCAN+rVV10."}, {"quantity": "segregation energy to the sixth atomic layer", "definition": "As for the value before, at this site.", "eV": {"r²SCAN+rVV10": -0.08, "HSE06-D3(BJ)": -0.09, "rev-vdW-DF2": -0.08, "RPBE": -0.09, "ωB97M-V": -0.09}, "agreement": "The slab's 4 methods with dispersion agree on the sign, and span 0.01 eV. RPBE, without dispersion, has the same sign as r²SCAN+rVV10."}], "notes": ["rev-vdW-DF2's values are less sure, since the program warned of the state “Ge in the fourth atomic layer (under a dimer row)” (changed order, unconfirmed state).", "In rev-vdW-DF2 the atoms' moments differ much from r²SCAN+rVV10's in the state “Ge in the top atomic layer”, the state “Ge in the second atomic layer”, the state “Ge in the third atomic layer (between the dimer rows)”, the state “Ge in the third atomic layer (under a dimer row)”, the state “Ge in the fourth atomic layer (between the dimer rows)”, the state “Ge in the fourth atomic layer (under a dimer row)”, the state “Ge in the sixth atomic layer” and the state “Ge in the ninth atomic layer”.", "RPBE's values are less sure, since the program warned of the state “Ge in the third atomic layer (under a dimer row)” and the state “Ge in the fourth atomic layer (under a dimer row)” (unconfirmed state).", "In RPBE the atoms' moments differ much from r²SCAN+rVV10's in the state “Ge in the top atomic layer”, the state “Ge in the second atomic layer”, the state “Ge in the third atomic layer (between the dimer rows)”, the state “Ge in the third atomic layer (under a dimer row)”, the state “Ge in the fourth atomic layer (between the dimer rows)”, the state “Ge in the fourth atomic layer (under a dimer row)”, the state “Ge in the sixth atomic layer” and the state “Ge in the ninth atomic layer”.", "In ωB97M-V the atoms' moments differ much from r²SCAN+rVV10's in the state “Ge in the second atomic layer”, the state “Ge in the third atomic layer (between the dimer rows)”, the state “Ge in the fourth atomic layer (between the dimer rows)”, the state “Ge in the fourth atomic layer (under a dimer row)”, the state “Ge in the sixth atomic layer” and the state “Ge in the ninth atomic layer”."], "states": {"about": "All of these are r²SCAN+rVV10's, unless a key names another method. An atom's number is its place in the cell, and a bonded neighbour is any atom within about 1.3 times the sum of the covalent radii, which at a saddle can be a mere contact. Atoms' moments are Hirshfeld's. A slab's gap and edges are those of the whole thin slab at its k-points, surface states and underside included, so they aren't the material's own. Those points omit Γ, so they can overstate even the slab's gap, and serve only to compare states. The dipole is the whole cell's, and is positive where its positive end is on top.", "each": [{"state": "Ge in the top atomic layer", "formula": "GeC₂₂₃H₁₆", "forms_relaxed_by_dft": 1, "bonded_neighbours_Å": {"Ge6": "C22 2.06, C26 2.06, C7 2.08"}, "bader_charges_e": {"Ge6": 0.83}, "moments_muB": {"cell": 0.0, "C14": -0.33, "C15": 0.33, "C13": 0.28, "C16": -0.28}, "gap_eV": {"r²SCAN+rVV10": 0.66, "HSE06-D3(BJ)": 1.39}, "band_edges_from_the_vacuum_eV": {"r²SCAN+rVV10": {"highest_filled": -5.6, "lowest_empty": -4.94}, "HSE06-D3(BJ)": {"highest_filled": -5.95, "lowest_empty": -4.56}}, "dipole_e_Å": -1.45, "positions_Å": "Ge6 4.01 3.77 19.21; C7 5.90 3.77 18.33; C22 3.81 2.45 17.64; C26 3.81 5.09 17.64"}, {"state": "Ge in the second atomic layer", "formula": "GeC₂₂₃H₁₆", "forms_relaxed_by_dft": 1, "bonded_neighbours_Å": {"Ge22": "C6 1.80, C2 1.80, C38 1.86, C39 2.01"}, "bader_charges_e": {"Ge22": 1.58}, "moments_muB": {"cell": 0.0, "C14": -0.3, "C15": 0.3, "C11": -0.3, "C10": 0.3}, "gap_eV": {"r²SCAN+rVV10": 1.75, "HSE06-D3(BJ)": 2.47}, "band_edges_from_the_vacuum_eV": {"r²SCAN+rVV10": {"highest_filled": -5.84, "lowest_empty": -4.08}, "HSE06-D3(BJ)": {"highest_filled": -6.23, "lowest_empty": -3.76}}, "dipole_e_Å": -1.3, "positions_Å": "C2 4.47 1.01 18.63; C6 4.47 4.03 18.63; Ge22 3.66 2.52 18.09; C38 2.33 2.52 16.79; C39 5.05 2.52 16.64"}, {"state": "Ge in the third atomic layer (between the dimer rows)", "formula": "GeC₂₂₃H₁₆", "forms_relaxed_by_dft": 1, "bonded_neighbours_Å": {"Ge38": "C21 1.79, C22 1.79, C54 1.84, C50 1.84"}, "bader_charges_e": {"Ge38": 1.68}, "moments_muB": {"cell": 0.0, "C16": -0.3, "C15": 0.3, "C14": -0.3, "C13": 0.3}, "gap_eV": {"r²SCAN+rVV10": 1.94, "HSE06-D3(BJ)": 2.64}, "band_edges_from_the_vacuum_eV": {"r²SCAN+rVV10": {"highest_filled": -6.0, "lowest_empty": -4.06}, "HSE06-D3(BJ)": {"highest_filled": -6.41, "lowest_empty": -3.76}}, "dipole_e_Å": -1.31, "positions_Å": "C21 0.95 2.52 17.90; C22 4.08 2.52 17.90; Ge38 2.52 2.52 17.03; C50 2.52 1.13 15.83; C54 2.52 3.91 15.83"}, {"state": "Ge in the third atomic layer (under a dimer row)", "formula": "GeC₂₂₃H₁₆", "forms_relaxed_by_dft": 1, "bonded_neighbours_Å": {"Ge39": "8 C at 1.79 to 2.22"}, "bader_charges_e": {"Ge39": 1.78}, "moments_muB": {"cell": 0.0, "C2": -0.35, "C3": 0.35, "C7": -0.35, "C6": 0.35}, "gap_eV": {"r²SCAN+rVV10": 0.76, "HSE06-D3(BJ)": 1.4}, "band_edges_from_the_vacuum_eV": {"r²SCAN+rVV10": {"highest_filled": -4.93, "lowest_empty": -4.17}, "HSE06-D3(BJ)": {"highest_filled": -5.25, "lowest_empty": -3.85}}, "dipole_e_Å": -1.46, "positions_Å": "C2 4.27 1.24 18.42; C3 5.80 1.24 18.42; C6 4.27 3.79 18.42; C7 5.80 3.79 18.43; C22 3.61 2.52 18.02; C23 6.45 2.52 18.02; Ge39 5.03 2.52 16.77; C51 5.03 1.10 15.68; C55 5.03 3.94 15.68"}, {"state": "Ge in the fourth atomic layer (between the dimer rows)", "formula": "GeC₂₂₃H₁₆", "forms_relaxed_by_dft": 1, "bonded_neighbours_Å": {"Ge54": "C42 1.81, C38 1.81, C69 1.81, C70 1.81"}, "bader_charges_e": {"Ge54": 1.67}, "moments_muB": {"cell": 0.0, "C16": 0.28, "C13": -0.28, "C15": -0.28, "C14": 0.27}, "gap_eV": {"r²SCAN+rVV10": 1.91, "HSE06-D3(BJ)": 2.61}, "band_edges_from_the_vacuum_eV": {"r²SCAN+rVV10": {"highest_filled": -6.03, "lowest_empty": -4.12}, "HSE06-D3(BJ)": {"highest_filled": -6.41, "lowest_empty": -3.79}}, "dipole_e_Å": -1.36, "positions_Å": "C38 2.52 2.34 17.08; C42 2.52 5.21 17.08; Ge54 2.52 3.77 15.98; C69 1.12 3.77 14.82; C70 3.91 3.77 14.82"}, {"state": "Ge in the fourth atomic layer (under a dimer row)", "formula": "GeC₂₂₃H₁₆", "forms_relaxed_by_dft": 1, "bonded_neighbours_Å": {"Ge55": "C70 1.75, C71 1.75, C39 1.75, C43 1.75"}, "bader_charges_e": {"Ge55": 1.69}, "moments_muB": {"cell": 0.0, "C2": -0.5, "C3": 0.5, "C11": 0.5, "C10": -0.5}, "gap_eV": {"r²SCAN+rVV10": 1.84, "HSE06-D3(BJ)": 2.59}, "band_edges_from_the_vacuum_eV": {"r²SCAN+rVV10": {"highest_filled": -5.88, "lowest_empty": -4.04}, "HSE06-D3(BJ)": {"highest_filled": -6.31, "lowest_empty": -3.72}}, "dipole_e_Å": -1.36, "positions_Å": "C39 5.03 2.31 16.75; C43 5.03 5.24 16.75; Ge55 5.03 3.77 15.79; C70 3.56 3.77 14.83; C71 6.50 3.77 14.83"}, {"state": "Ge in the sixth atomic layer", "formula": "GeC₂₂₃H₁₆", "forms_relaxed_by_dft": 1, "bonded_neighbours_Å": {"Ge86": "C102 1.76, C70 1.77, C66 1.77, C103 1.78"}, "bader_charges_e": {"Ge86": 1.7}, "moments_muB": {"cell": 0.0, "C14": -0.29, "C15": 0.29, "C11": -0.29, "C10": 0.29}, "gap_eV": {"r²SCAN+rVV10": 1.96, "HSE06-D3(BJ)": 2.66}, "band_edges_from_the_vacuum_eV": {"r²SCAN+rVV10": {"highest_filled": -5.99, "lowest_empty": -4.03}, "HSE06-D3(BJ)": {"highest_filled": -6.38, "lowest_empty": -3.72}}, "dipole_e_Å": -1.36, "positions_Å": "C66 3.74 1.07 15.10; C70 3.74 3.96 15.10; Ge86 3.75 2.52 14.07; C102 2.34 2.52 13.02; C103 5.21 2.52 13.05"}, {"state": "Ge in the ninth atomic layer", "formula": "GeC₂₂₃H₁₆", "forms_relaxed_by_dft": 1, "bonded_neighbours_Å": {"Ge134": "C118 1.76, C150 1.77, C154 1.77, C119 1.77"}, "bader_charges_e": {"Ge134": 1.7}, "moments_muB": {"cell": 0.0, "C13": -0.28, "C16": 0.28, "C1": 0.27, "C2": -0.27}, "gap_eV": {"r²SCAN+rVV10": 2.0, "HSE06-D3(BJ)": 2.69}, "band_edges_from_the_vacuum_eV": {"r²SCAN+rVV10": {"highest_filled": -6.01, "lowest_empty": -4.01}, "HSE06-D3(BJ)": {"highest_filled": -6.4, "lowest_empty": -3.72}}, "dipole_e_Å": -1.36, "positions_Å": "C118 2.33 3.77 12.42; C119 5.21 3.77 12.42; Ge134 3.77 3.77 11.40; C150 3.76 2.34 10.37; C154 3.76 5.21 10.37"}]}, "notes_on_the_results": {"doubts": ["As DFT relaxed the state “Ge in the top atomic layer”, Ge6–C39 and Ge6–C43 parted.", "The program warned of the electronic state or energy of the state “Ge in the second atomic layer” (unconfirmed state).", "The program warned of the electronic state or energy of the state “Ge in the third atomic layer (between the dimer rows)” (unconfirmed state)."]}, "run_times": ["r²SCAN+rVV10 relaxation in our DFT code, with the learned potential PET-MAD choosing the steps, 16 runs (240 atoms): 87 to 1,204 s each on 16 vCPUs (AMD EPYC, Intel Xeon).", "r²SCAN+rVV10 single point in our DFT code, with a search for lower electronic states, 16 runs (240 atoms): 706 to 4,033 s each on 16 vCPUs (AMD EPYC, AMD EPYC 9755, Intel Xeon, Intel Xeon 6975P-C).", "rev-vdW-DF2 single point in our DFT code, with a search for lower electronic states, 8 runs (240 atoms): 305 to 1,171 s each on 16 vCPUs (Intel Xeon).", "RPBE single point in our DFT code, with a search for lower electronic states, 8 runs (240 atoms): 220 to 1,748 s each on 16 vCPUs (AMD EPYC, Intel Xeon, Intel Xeon 6975P-C).", "HSE06-D3(BJ) single point in our DFT code, with a search for lower electronic states, 8 runs (240 atoms): 730 to 2,505 s each on 32 vCPUs (AMD EPYC, Intel Xeon).", "ωB97M-V single point in our DFT code, with a search for lower electronic states, 5 runs (240 atoms): 1,683 to 3,880 s each on 32 vCPUs (AMD EPYC, Intel Xeon).", "ωB97M-V single point in our DFT code, with a search for lower electronic states (240 atoms): 83 s on one H100."]}